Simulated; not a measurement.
{"formula": "BaAgI3", "space_group": "C2/m", "property": "band gap", "method": {"name": "HSE06, without phonons or spin–orbit coupling, but for the values that name the coupling", "program": "dft", "known_error": "In our tests on 80 compounds of Cu or Ag, HSE06 missed the measured gap by 0.35 eV on average, and was usually too narrow."}, "notes": ["The change that spin–orbit coupling makes to the gap is from HSE06 made self-consistent with it."], "structure": {"cell": {"a": 14.896, "b": 10.692, "c": 5.038, "beta": 89.18}, "sites": [["Ag", "4g", 0, 0.1924, 0], ["Ba", "4i", 0.2636, 0, 0.2295], ["I", "4i", 0.1048, 0, 0.7356], ["I", "8j", 0.1409, 0.3067, 0.268]], "relaxed_in": "r²SCAN+rVV10", "starting_structure": "a calculated one from the Alexandria database"}, "values": {"band_gap_eV": 3.79, "gap_type": "direct", "valence_top_at": "Γ", "conduction_bottom_at": "Γ", "least_direct_gap_eV": 3.79, "band_gap_with_spin_orbit_eV": 3.56, "least_direct_gap_with_spin_orbit_eV": 3.56}, "ground_state": {"method": "r²SCAN+rVV10", "program": "dft", "energy_above_hull_meV_per_atom": 43, "band_gap_eV": 3.23, "band_gap_with_spin_orbit_eV": 3.05, "magnetic_order": "none"}, "run_times": {"this_property": ["HSE06 single point with band energies (10 atoms, 12 k-points, bands at 3 k-points): 50 s on 16 vCPUs (Intel Xeon).", "HSE06 single point (10 atoms, 12 k-points): 6 s on 16 vCPUs (AMD EPYC).", "HSE06+SOC single point (10 atoms, 12 k-points): 44 s on 16 vCPUs (AMD EPYC).", "Together these used 27 vCPU-minutes."]}}